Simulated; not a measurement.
{"series": "Guests put into the same voids of amorphous WSi₂, in which only the guest changes", "guest": "Sn", "host": "amorphous WSi₂", "what": "One extra Sn atom, put in turn into each cell's roomiest void and the roomiest that lies 4.5 Å or more from that, and the lowest way that was found out of the place in which it comes to rest. That can be the site of a host atom, which it has pushed away. These are single hops, often uphill or with neighbours moving too, and not a path across the film.", "method": "Plane-wave PAW DFT in our DFT code, in neutral cells at the host's own lattice, with a Gaussian smearing of 0.1 eV and no vibrational terms. r²SCAN relaxed the atoms to about 0.025 eV/Å, and ran climbing-image elastic bands to 0.06, at the one k-point (¼, ¼, ¼) and without the program's default test that a top has only one unstable direction. Its energies are single points with a search for lower electronic states, on a shifted 2×2×2 mesh, with a smooth cutoff centred on 510 eV, and are extrapolated to no smearing. PBEsol and RPBE have the same structures, scaled to the host's volume in that functional, with no relaxation or search of their own, so a very low barrier can come out negative. They start from r²SCAN's state, or for a foreign guest from V to Ni afresh, with a moment on it.", "search": "The learned potential PET-MAD-S 1.6 let the guest fall, up to six times, to any lower state that it found within 2 Å or behind a barrier under 0.3 eV. It then pulled it in up to 16 directions until it rested in a well 2 Å or more away, and relaxed up to six of those paths. r²SCAN ran up to four of the lowest. From r²SCAN's start, another learned potential then made bands to up to 32 points around the guest, and r²SCAN ran up to three of the lowest. Where r²SCAN met a lower start, both searches proposed again from there, for up to six rounds in all. r²SCAN's lowest band from the last start that moves the guest 1.8 Å or more is given, with any that ends in a well preferred. In 2 of the voids a like guest's result pointed to a much lower path or site, so its path, or its whole structure with this guest in its place, was tried too, with more rounds from any lower start. ", "definitions": "The solution energy is the cell's with the guest, less the host's and that of an atom of the guest's element. Where the host relaxed to a lower state once the guest was taken out, that state is the reference (host_settled_by_eV). The barrier is the path's top over its start, and the top over the element is the sum of those two. Any settling of the glass along the path counts in its top and end. Where the guest's resting place includes the chief moves of a still lower state, which the same cell reached once a guest was taken out in another run, that one is the reference (host_settled_in_another_run_by_eV). An element's reference is its crystal, relaxed in each functional: white (β) Sn. A rate is (kT/h) exp(−barrier/kT), with that prefactor assumed, for a guest that is already at the start. It ignores the hop back, and so is no rate of diffusion. Neighbours lie within 0.45 Å of the sum of the two covalent radii. Charges and volumes are Bader's, and are null where the program warned of unstable basins at or beside the guest, and for Be, whose charges proved erratic. Moments are Hirshfeld's, and in a host that is otherwise no magnet a small one on the cell alone may be an artefact. atoms_near lists those within 3.6 Å of the guest, by their x, y and z from it in Å. band is at the one k-point, and gives each image's distance of the guest from its start in Å, and its energy in eV. Of the other bands, an unfinished one was usually stopped as too high, so its top is no saddle, and one to no well ends under 0.05 eV below its top. band's_warnings are the program's own codes. estimated_change_at_a_relaxed_volume_eV comes from the pressures and the bulk modulus, and isn't included in any value.", "lab_check": "This missed its check. It rests on three loose measurements of Cu's activation energy, with a mark of 25% on average. The last probably includes the energy of solution, and our mean top over the element is 58% under it. We found no value that we could use for amorphous Ta–N, Ta–Si–N, Ti–Si–N, W–N or a carbide. In 32 scored cases in metallic glasses the same barrier was on average 53% off, and too low in all. So these single hops' barriers and rates shouldn't be taken for those of long-range diffusion. No solution energy was checked.", "known_errors": "Sites differ, so in nitrides and carbides a case's mean solution energy has a standard error of about 0.24 eV (34% of its typical size), and its mean barrier one of 0.23 eV (18%). In other hosts those are 0.16 eV (26%) and 0.18 eV (16%). A missed path leaves a barrier too high, and a missed site leaves a solution energy too high and usually its barrier too low. A settling of the glass that no run exposed counts as binding, and leaves a solution energy too low. The later rounds of the search lowered the first round's top by over 0.1 eV in 161 of 791 voids. In 5% of hops the motion across the top is chiefly the host's, so the barrier of the guest's own step may differ. In 15 cases, a search twice as hard from another seed moved 90 solution energies by a mean of 0.24 eV (31% of their mean size): 22 down and 14 up by over 0.1 eV, and at worst by 2.0. It moved 88 barriers by a mean of 0.29 eV (22% of their mean size): 22 down and 24 up by over 0.1 eV, and at worst by 2.5. It moved those 15 cases' mean barriers by a mean of 0.16 eV (12% of their mean size). Going from the one k-point to the mesh moved 1309 barriers of voids and vacancies by a mean of 0.05 eV (5% of their mean size), and a 3×3×3 mesh then moved 16 voids' barriers by a mean of 0.02 eV (1% of their mean size). VASP's r²SCAN, on the same structures, differed from 23 barriers by a mean of 0.005 eV (0.5% of their mean size). The test of a top's order left 13 voids' barriers unchanged, 12 of them in metallic glasses. Three more, in trial cells of nitrides, gave no comparison, as the repeat found a lower start. No larger cell was tried.", "the_host": {"cells": "3 periodic cells with no surface, chosen from four or five for a low energy and no strong Bragg peak, though so small a cell can be partly ordered or demixed. Learned potentials quenched them from the melt (NEP89, under 1 GPa, at about 2 and 10 K/ps). The learned PET-MAD-S 1.6 annealed each briefly and kept whichever of 580 or more local disturbances, swaps of unlike atoms among them, lowered it, and r²SCAN relaxed it to about zero stress. Such a glass can still settle further, and a deposited film can be more porous, less pure or crystalline.", "atoms_in_a_cell": {"Si": 72, "W": 36}, "in_r²SCAN_without_spin": {"density_g_cm3": 9.02, "one_cell's_rough_bulk_modulus_GPa": 180, "states_at_the_Fermi_level_per_eV_and_atom": 0.32, "mean_Bader_charges_e": {"Si": -0.1, "W": 0.2}}}, "over_the_voids": {"solution_energy_eV": {"count": 6, "r²SCAN's_range": [0.48, 2.02], "r²SCAN's_standard_error": 0.23, "methods'_agreement_beyond_0.05_eV": {"on_each_member's_sign": {"agree": 6, "disagree": 0}, "on_each_pair's_order": {"agree": 14, "disagree": 0, "too_close_to_tell": 1}}}, "barrier_eV": {"count": 6, "r²SCAN's_range": [0.68, 1.23], "r²SCAN's_standard_error": 0.1, "methods'_agreement_beyond_0.05_eV": {"on_each_member's_sign": {"agree": 6, "disagree": 0}, "on_each_pair's_order": {"agree": 9, "disagree": 3, "too_close_to_tell": 3}}}, "top_over_the_element_eV": {"count": 6, "r²SCAN's_range": [1.37, 2.75], "r²SCAN's_standard_error": 0.22, "methods'_agreement_beyond_0.05_eV": {"on_each_member's_sign": {"agree": 6, "disagree": 0}, "on_each_pair's_order": {"agree": 12, "disagree": 1, "too_close_to_tell": 2}}}}, "voids": [{"cell": 1, "solution_energy_eV": {"r²SCAN": 2.02, "PBEsol": 2.11, "RPBE": 2.12}, "barrier_eV": {"PBEsol": 0.49, "RPBE": 0.54}, "top_over_the_element_eV": {"r²SCAN": 2.75, "PBEsol": 2.6, "RPBE": 2.66}, "end_over_start_eV": {"r²SCAN": 0.53, "PBEsol": 0.3, "RPBE": 0.34}, "log10_of_the_hop's_rate_per_s": {"100 °C": {"r²SCAN": 3.1, "PBEsol": 6.3, "RPBE": 5.6, "spread": 3.2}, "400 °C": {"r²SCAN": 7.7, "PBEsol": 9.5, "RPBE": 9.1, "spread": 1.8}}, "host_settled_by_eV": {"r²SCAN": 0.21}, "in_r²SCAN": {"start's_distance_from_the_void_Å": 1.4, "at_the_start": {"neighbours": {"Si": {"count": 4, "shortest_Å": 2.6, "mean_Å": 2.72}, "W": {"count": 4, "shortest_Å": 2.76, "mean_Å": 3.05}}, "charge_e": 0.35, "volume_Å³": 18.8, "moment_μB": 0.0, "atoms_near": "Si 2.44 -0.77 0.43; Si -2.42 -0.41 -0.98; Si 0.45 2.32 1.38; W -2.01 1.75 0.72; W 0.69 -2.28 1.47; Si 0.07 0.27 -2.90; Si 1.62 -2.14 -1.43; Si 0.09 -0.55 3.17; W -0.88 -2.00 -2.43; W 2.90 1.62 0.49; Si -1.85 -2.16 1.85; Si -0.64 3.23 -0.84; Si 1.71 2.85 -1.23"}, "host_atoms_displaced_over_1_Å_at_the_start": {"Si": 3}, "rise_in_the_cell's_pressure_on_insertion_GPa": 3.22, "estimated_change_at_a_relaxed_volume_eV": {"solution_energy": -0.34, "barrier": 0.08}, "at_the_top": {"neighbours": {"Si": {"count": 6, "shortest_Å": 2.57, "mean_Å": 2.67}, "W": {"count": 3, "shortest_Å": 2.83, "mean_Å": 2.99}}, "charge_e": 0.45, "volume_Å³": 17.4, "moment_μB": 0.0, "atoms_near": "Si -2.15 -1.41 0.12; Si -0.37 -0.65 -2.50; Si 0.09 1.66 2.03; Si 1.95 -1.49 0.95; Si 1.38 2.26 -0.65; W -2.32 1.00 1.27; Si -1.04 2.66 -0.21; W 2.52 0.90 1.04; Si 1.05 -2.84 -0.84; W -0.06 1.95 -2.63; Si 1.94 0.26 -2.66"}, "moving_most_across_the_top": "Si, 2.6 Å from the guest", "at_the_end": {"neighbours": {"Si": {"count": 5, "shortest_Å": 2.57, "mean_Å": 2.76}, "W": {"count": 3, "shortest_Å": 2.57, "mean_Å": 2.76}}, "charge_e": 0.31, "volume_Å³": 17.4, "moment_μB": 0.0}, "jump_Å": 2.47, "neighbours_left_behind": 6, "other_atoms_that_moved_over_1_Å": ["Si 1.7", "Si 1.2"], "band": [[0.0, 0.0], [0.3, 0.14], [0.7, 0.49], [1.0, 0.71], [1.1, 0.43], [1.2, 0.33], [1.3, 0.39], [1.6, 0.44], [2.0, 0.55], [2.5, 0.49]], "band's_warnings": ["neb_end_point"], "other_bands'_tops_eV": ["0.71", "0.88", "1.19 (unfinished)"], "moved_with_spin": false, "rise_in_the_cell's_pressure_from_start_to_top_GPa": -0.44}}, {"cell": 1, "solution_energy_eV": {"r²SCAN": 1.61, "PBEsol": 1.22, "RPBE": 1.45}, "barrier_eV": {"r²SCAN": 1.13, "PBEsol": 1.14, "RPBE": 1.05}, "top_over_the_element_eV": {"r²SCAN": 2.74, "PBEsol": 2.36, "RPBE": 2.5}, "end_over_start_eV": {"r²SCAN": 1.07, "PBEsol": 0.94, "RPBE": 0.9}, "log10_of_the_hop's_rate_per_s": {"100 °C": {"r²SCAN": -2.3, "PBEsol": -2.5, "RPBE": -1.3, "spread": 1.2}, "400 °C": {"r²SCAN": 4.7, "PBEsol": 4.6, "RPBE": 5.3, "spread": 0.7}}, "host_settled_in_another_run_by_eV": {"r²SCAN": 0.3}, "in_r²SCAN": {"start's_distance_from_the_void_Å": 2.8, "at_the_start": {"neighbours": {"Si": {"count": 5, "shortest_Å": 2.6, "mean_Å": 2.86}, "W": {"count": 3, "shortest_Å": 2.7, "mean_Å": 2.87}}, "charge_e": null, "moment_μB": 0.0}, "host_atoms_displaced_over_1_Å_at_the_start": {"Si": 4}, "rise_in_the_cell's_pressure_on_insertion_GPa": 2.67, "estimated_change_at_a_relaxed_volume_eV": {"solution_energy": -0.28, "barrier": -0.04}, "at_the_top": {"neighbours": {"Si": {"count": 4, "shortest_Å": 2.6, "mean_Å": 2.81}, "W": {"count": 4, "shortest_Å": 2.75, "mean_Å": 2.94}}, "charge_e": 0.26, "volume_Å³": 18.8, "moment_μB": 0.0}, "moving_most_across_the_top": "Si, 5.3 Å from the guest", "at_the_end": {"neighbours": {"Si": {"count": 3, "shortest_Å": 2.62, "mean_Å": 2.75}, "W": {"count": 5, "shortest_Å": 2.83, "mean_Å": 2.95}}, "charge_e": 0.29, "volume_Å³": 18.5, "moment_μB": 0.0}, "jump_Å": 2.19, "neighbours_left_behind": 4, "other_atoms_that_moved_over_1_Å": ["Si 1.8", "Si 1.4", "Si 1.3", "Si 1.1"], "band": [[0.0, 0.0], [0.3, 0.21], [0.3, 0.19], [0.0, 0.0], [0.2, 0.07], [0.2, 0.15], [0.4, 0.31], [1.0, 0.61], [1.5, 0.78], [1.8, 1.03], [2.2, 0.97]], "band's_warnings": ["neb_end_point"], "other_bands'_tops_eV": ["1.03", "2.12 (unfinished)"], "moved_with_spin": false, "rise_in_the_cell's_pressure_from_start_to_top_GPa": 0.2}}, {"cell": 2, "solution_energy_eV": {"PBEsol": 0.82, "RPBE": 1.14}, "barrier_eV": {"PBEsol": 1.22, "RPBE": 0.92}, "top_over_the_element_eV": {"PBEsol": 2.03, "RPBE": 2.06}, "end_over_start_eV": {"PBEsol": 0.59, "RPBE": 0.37}, "log10_of_the_hop's_rate_per_s": {"100 °C": {"r²SCAN": 1.5, "PBEsol": -3.5, "RPBE": 0.4, "spread": 5.0}, "400 °C": {"r²SCAN": 6.8, "PBEsol": 4.0, "RPBE": 6.2, "spread": 2.8}}, "host_settled_by_eV": {"r²SCAN": 0.26}, "in_r²SCAN": {"start's_distance_from_the_void_Å": 0.3, "at_the_start": {"neighbours": {"Si": {"count": 5, "shortest_Å": 2.66, "mean_Å": 2.78}, "W": {"count": 4, "shortest_Å": 2.87, "mean_Å": 2.98}}, "charge_e": 0.36, "volume_Å³": 18.0, "moment_μB": 0.0, "atoms_near": "Si 1.43 1.78 -1.35; Si 0.83 -1.02 -2.38; Si 1.16 1.17 2.25; Si -1.78 1.73 1.31; W -1.33 0.24 -2.53; W -1.03 -0.21 2.72; Si -2.32 -1.56 0.89; W -0.87 2.81 -0.69; Si -0.16 -2.43 1.94; W 2.98 0.73 0.57; Si 2.49 -1.82 0.55; Si 0.93 -2.96 -0.88; Si -2.40 -1.74 -1.47; Si -2.97 1.33 -0.82"}, "host_atoms_displaced_over_1_Å_at_the_start": {}, "rise_in_the_cell's_pressure_on_insertion_GPa": 1.34, "estimated_change_at_a_relaxed_volume_eV": {"solution_energy": -0.11, "barrier": -0.2}, "at_the_top": {"neighbours": {"Si": {"count": 2, "shortest_Å": 2.67, "mean_Å": 2.76}, "W": {"count": 4, "shortest_Å": 2.76, "mean_Å": 2.8}}, "charge_e": 0.19, "volume_Å³": 20.5, "moment_μB": 0.0}, "moving_most_across_the_top": "Si, 2.9 Å from the guest", "at_the_end": {"neighbours": {"Si": {"count": 2, "shortest_Å": 2.67, "mean_Å": 2.68}, "W": {"count": 4, "shortest_Å": 2.79, "mean_Å": 2.82}}, "charge_e": 0.19, "volume_Å³": 20.1, "moment_μB": 0.0}, "jump_Å": 1.95, "neighbours_left_behind": 5, "other_atoms_that_moved_over_1_Å": ["Si 2.7"], "band": [[0.0, 0.0], [0.3, 0.15], [0.5, 0.17], [0.7, 0.27], [1.1, 0.65], [1.5, 0.54], [1.5, 0.56], [1.8], [2.0, 0.37], [1.9, 0.07]], "other_bands'_tops_eV": ["1.26", "1.45", "2.11", "1.90 (unfinished)", "2.00 (unfinished)", "2.20 (unfinished)"], "moved_with_spin": false, "rise_in_the_cell's_pressure_from_start_to_top_GPa": 1.28}}, {"cell": 2, "doubts": ["Some of these results are doubtful; see the notes after them."], "solution_energy_eV": {"r²SCAN": 0.48, "PBEsol": 0.11, "RPBE": 0.44}, "barrier_eV": {"r²SCAN": 1.23, "PBEsol": 0.95, "RPBE": 0.95}, "top_over_the_element_eV": {"r²SCAN": 1.71, "PBEsol": 1.06, "RPBE": 1.4}, "end_over_start_eV": {"r²SCAN": 0.93, "PBEsol": 0.79, "RPBE": 0.8}, "log10_of_the_hop's_rate_per_s": {"100 °C": {"r²SCAN": -3.7, "PBEsol": 0.1, "RPBE": 0.0, "spread": 3.8}, "400 °C": {"r²SCAN": 3.9, "PBEsol": 6.1, "RPBE": 6.0, "spread": 2.2}}, "host_settled_by_eV": {"r²SCAN": 0.17}, "in_r²SCAN": {"start's_distance_from_the_void_Å": 1.5, "at_the_start": {"neighbours": {"Si": {"count": 5, "shortest_Å": 2.6, "mean_Å": 2.79}, "W": {"count": 2, "shortest_Å": 2.71, "mean_Å": 2.76}}, "charge_e": 0.31, "volume_Å³": 19.1, "moment_μB": 0.0}, "host_atoms_displaced_over_1_Å_at_the_start": {"Si": 6}, "rise_in_the_cell's_pressure_on_insertion_GPa": 1.24, "estimated_change_at_a_relaxed_volume_eV": {"solution_energy": -0.08, "barrier": 0.01}, "at_the_top": {"neighbours": {"Si": {"count": 5, "shortest_Å": 2.73, "mean_Å": 2.81}, "W": {"count": 3, "shortest_Å": 2.85, "mean_Å": 3.08}}, "charge_e": 0.36, "volume_Å³": 19.1, "moment_μB": 0.0}, "moving_most_across_the_top": "Si, 4.5 Å from the guest", "at_the_end": {"neighbours": {"Si": {"count": 4, "shortest_Å": 2.63, "mean_Å": 2.8}, "W": {"count": 3, "shortest_Å": 2.84, "mean_Å": 2.9}}, "charge_e": 0.29, "volume_Å³": 19.2, "moment_μB": 0.0}, "jump_Å": 1.99, "neighbours_left_behind": 6, "other_atoms_that_moved_over_1_Å": ["Si 1.8", "Si 1.6", "W 1.6"], "band": [[0.0, 0.0], [0.1, 1.14], [0.3, 0.84], [0.9, 1.06], [1.1, 1.34], [1.9, 1.04], [2.0, 1.08], [1.5, 1.24], [2.0, 1.06]], "band's_warnings": ["neb_end_point"], "other_bands'_tops_eV": ["2.36 (unfinished)", "2.60 (unfinished)", "3.11 (unfinished)"], "moved_with_spin": false, "rise_in_the_cell's_pressure_from_start_to_top_GPa": -0.06}, "notes_on_the_results": {"doubts": ["The guest was still finding lower places when its search ended, so fewer ways out of the last were tried."]}}, {"cell": 3, "took_the_site_of_a_host_atom": "Si", "barrier_eV": {"r²SCAN": 0.68, "PBEsol": 0.51, "RPBE": 0.47}, "end_over_start_eV": {"r²SCAN": -0.13, "PBEsol": -0.28, "RPBE": -0.21}, "log10_of_the_hop's_rate_per_s": {"100 °C": {"r²SCAN": 3.7, "PBEsol": 6.0, "RPBE": 6.5, "spread": 2.8}, "400 °C": {"r²SCAN": 8.1, "PBEsol": 9.3, "RPBE": 9.6, "spread": 1.5}}, "in_r²SCAN": {"start's_distance_from_the_void_Å": 2.3, "at_the_start": {"neighbours": {"Si": {"count": 4, "shortest_Å": 2.54, "mean_Å": 2.67}, "W": {"count": 3, "shortest_Å": 2.68, "mean_Å": 2.71}}, "charge_e": 0.28, "volume_Å³": 17.7, "moment_μB": 0.0, "atoms_near": "Si 0.09 -2.52 -0.25; Si 1.71 1.89 -0.57; Si -0.23 -0.47 2.60; W -1.95 0.30 -1.81; W -1.98 -1.60 0.93; W 1.60 1.28 1.81; Si 2.19 -1.35 -1.31; Si 0.35 0.95 -2.80; Si -0.99 2.61 -1.17; Si -0.10 3.02 1.04; Si 2.06 -2.16 1.28"}, "host_atoms_displaced_over_1_Å_at_the_start": {"Si": 5, "W": 1}, "rise_in_the_cell's_pressure_on_insertion_GPa": 2.94, "estimated_change_at_a_relaxed_volume_eV": {"solution_energy": -0.24, "barrier": -0.05}, "at_the_top": {"neighbours": {"Si": {"count": 4, "shortest_Å": 2.65, "mean_Å": 2.73}, "W": {"count": 4, "shortest_Å": 2.65, "mean_Å": 2.8}}, "charge_e": 0.24, "volume_Å³": 17.5, "moment_μB": 0.0}, "moving_most_across_the_top": "Si, 2.8 Å from the guest", "at_the_end": {"neighbours": {"Si": {"count": 5, "shortest_Å": 2.57, "mean_Å": 2.77}, "W": {"count": 3, "shortest_Å": 2.78, "mean_Å": 2.86}}, "charge_e": 0.21, "volume_Å³": 18.9, "moment_μB": 0.0}, "jump_Å": 3.23, "neighbours_left_behind": 6, "other_atoms_that_moved_over_1_Å": ["Si 2.7", "Si 2.7"], "band": [[0.0, 0.0], [0.6, 0.27], [1.3, 0.67], [1.5, 0.54], [1.7, 0.56], [1.8, 0.44], [1.7, 0.3], [1.8, 0.47], [2.2, 0.5], [2.8, 0.19], [3.2, -0.09]], "other_bands'_tops_eV": ["1.40", "1.40", "1.40", "1.40", "1.60 (unfinished)", "1.61 (unfinished)", "2.22 (unfinished)"], "moved_with_spin": false, "rise_in_the_cell's_pressure_from_start_to_top_GPa": 0.3}}, {"cell": 3, "solution_energy_eV": {"r²SCAN": 1.42, "PBEsol": 1.18, "RPBE": 1.42}, "barrier_eV": {"r²SCAN": 0.68, "PBEsol": 0.62, "RPBE": 0.56}, "top_over_the_element_eV": {"r²SCAN": 2.1, "PBEsol": 1.8, "RPBE": 1.98}, "end_over_start_eV": {"r²SCAN": -0.78, "PBEsol": -0.88, "RPBE": -0.86}, "log10_of_the_hop's_rate_per_s": {"100 °C": {"r²SCAN": 3.7, "PBEsol": 4.5, "RPBE": 5.3, "spread": 1.6}, "400 °C": {"r²SCAN": 8.1, "PBEsol": 8.5, "RPBE": 8.9, "spread": 0.8}}, "in_r²SCAN": {"start's_distance_from_the_void_Å": 0.7, "at_the_start": {"neighbours": {"Si": {"count": 3, "shortest_Å": 2.57, "mean_Å": 2.73}, "W": {"count": 4, "shortest_Å": 2.64, "mean_Å": 2.74}}, "charge_e": 0.18, "volume_Å³": 17.4, "moment_μB": 0.0, "atoms_near": "Si 0.48 0.52 2.47; W -0.44 1.91 -1.76; Si 1.51 0.19 -2.21; W 0.26 -2.35 -1.32; W -0.54 -1.99 1.77; W 1.13 2.50 0.94; Si -1.14 -0.56 -2.64; Si -2.67 -1.23 0.44; Si -2.78 0.97 -0.80; Si -1.41 2.71 0.57; Si 1.79 -2.43 0.90; Si 2.95 1.20 -0.11; Si -2.16 -0.26 2.51"}, "host_atoms_displaced_over_1_Å_at_the_start": {"Si": 1}, "rise_in_the_cell's_pressure_on_insertion_GPa": 2.41, "estimated_change_at_a_relaxed_volume_eV": {"solution_energy": -0.16, "barrier": 0.01}, "at_the_top": {"neighbours": {"Si": {"count": 3, "shortest_Å": 2.57, "mean_Å": 2.61}, "W": {"count": 5, "shortest_Å": 2.76, "mean_Å": 2.95}}, "charge_e": 0.34, "volume_Å³": 17.6, "moment_μB": 0.0, "atoms_near": "Si 0.14 0.48 -2.52; Si -0.90 0.86 2.31; Si 1.90 1.81 -0.06; W -0.96 -2.04 -1.59; W -1.68 -1.59 1.62; W -0.17 2.82 0.90; Si -2.89 -0.72 -0.36; Si 0.67 -2.60 1.41; W 2.63 0.02 -1.57; Si 1.59 1.23 2.31; W -1.74 2.04 -1.69; Si 1.53 -2.08 -1.91; W 0.74 -0.97 3.30; Si 0.51 3.17 -1.55"}, "moving_most_across_the_top": "the guest", "at_the_end": {"neighbours": {"Si": {"count": 3, "shortest_Å": 2.71, "mean_Å": 2.8}, "W": {"count": 4, "shortest_Å": 2.85, "mean_Å": 2.89}}, "charge_e": 0.28, "volume_Å³": 18.3, "moment_μB": 0.0}, "jump_Å": 2.69, "neighbours_left_behind": 5, "other_atoms_that_moved_over_1_Å": ["Si 2.3", "Si 1.5", "Si 1.3"], "band": [[0.0, 0.0], [0.0, 0.05], [0.1, 0.13], [0.1, 0.11], [0.3, 0.46], [0.8, 0.61], [1.3, 0.67], [1.9, 0.38], [2.3, 0.08], [2.6, -0.36], [2.7, -0.66]], "other_bands'_tops_eV": ["1.01", "1.03", "2.25", "2.69 (unfinished)"], "moved_with_spin": false, "rise_in_the_cell's_pressure_from_start_to_top_GPa": -0.06}}], "run_times": ["a search for paths on the learned potential PET-MAD-S 1.6 (109 atoms): 5,579 s on 16 vCPUs (AMD EPYC).", "r²SCAN relaxations and elastic bands in our DFT code, for a guest in a void, 24 runs (109 atoms): 26 to 107 s each on one H100.", "searches for saddles and their ends with a learned potential, and not DFT, 11 runs (109 atoms): 38 to 151 s each on one shared H100.", "a search for paths on the learned potential PET-MAD-S 1.6, 5 runs (109 atoms): 1,850 to 3,316 s each on 4 vCPUs (AMD EPYC, Intel Xeon).", "searches for lower electronic states, and single points in r²SCAN, PBEsol and RPBE, in our DFT code, 10 runs (108 to 109 atoms): 24 to 73 s each on one H100.", "r²SCAN relaxation of an element's crystal in our DFT code (2 atoms): 33 s on 8 vCPUs (AMD EPYC).", "PBEsol relaxation of an element's crystal in our DFT code (2 atoms): 26 s on 8 vCPUs (AMD EPYC).", "RPBE relaxation of an element's crystal in our DFT code (2 atoms): 28 s on 8 vCPUs (AMD EPYC).", "searches for lower electronic states, and single points in r²SCAN, PBEsol and RPBE, in our DFT code, 2 runs (108 atoms): 21 to 27 s each on one H200."]}